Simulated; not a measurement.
{"formula": "TlSH", "space_group": "Cmcm", "property": "spin–orbit splittings at the band edges", "method": {"name": "r²SCAN with spin–orbit coupling", "program": "dft", "known_error": "In our tests on 11 semiconductors with no atom heavier than tellurium, r²SCAN's split-off energies were typically 5% under the measured ones (in Carrier and Wei, arXiv:cond-mat/0403409), while its gaps are usually too narrow, and its spin splittings have had only one test against measurement (Sakano et al., arXiv:1205.3005)."}, "notes": ["The bands, and so the gap, were made self-consistent with spin–orbit coupling, with no atom moved.", "The crystal has an inversion, which with time reversal keeps every level twofold, so no band's spins are split.", "Coordinates of k are in the reciprocal axes of the conventional cell.", "The remaining notes are on the crystal's structure and ground state.", "The crystal's relaxation began in space group Ama2 with 6 atoms in the primitive cell, and ended within 0.03 Å of the higher symmetry of space group Cmcm.", "With spin–orbit coupling a gap in r²SCAN is usually too narrow, so it needn't be nearer the real one than the gap without."], "caution": "The crystal's structure or ground state is in some doubt; see the notes after the results.", "values": {"r²SCAN_gap_without_the_coupling_eV": 1.09, "r²SCAN_gap_with_the_coupling_eV": 0.79, "valence_top_at": "Γ", "conduction_bottom_at": "zone-boundary point k = (0, 1, 0)", "valence_spin_splitting_meV": 0, "valence_spin_splitting_coefficient_α_eV_Å": 0, "conduction_spin_splitting_meV": 0, "conduction_spin_splitting_coefficient_α_eV_Å": 0}, "structure": {"cell": {"a": 4.745, "b": 6.572, "c": 8.579}, "sites": [["Tl", "4a", 0, 0, 0], ["H", "4c", 0, 0.4145, 0.25], ["S", "4c", 0, 0.6197, 0.25]], "relaxed_in": "r²SCAN", "starting_structure": "a calculated one from the Open Quantum Materials Database"}, "ground_state": {"method": "r²SCAN", "program": "dft", "energy_above_hull_meV_per_atom": 16, "magnetic_order": "none"}, "notes_on_the_results": {"notes": ["Without the coupling, neither edge is a threefold level that lies clear of the other bands, so no split-off energy is given.", "The remaining notes are on the crystal's structure and ground state.", "The crystal lies 16 meV per atom above another structure of this formula, one from OQMD in space group Pbcm.", "Without spin–orbit coupling, a narrow gap in r²SCAN of a compound of Sb, Te, Hg or Tl can be too wide as well as too narrow."]}, "run_times": {"this_property": ["r²SCAN+SOC single point with band energies (6 atoms, 72 k-points, with a search for the band edges over many further k-points): 5 s on 16 vCPUs (AMD EPYC)."]}}